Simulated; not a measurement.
{"formula": "BaMgGa", "space_group": "P-62m", "property": "Bader charges", "method": {"name": "r²SCAN, with Bader's analysis of the density", "program": "our DFT code", "known_error": "In our tests on over 100 crystals, our DFT code's and VASP's mean charges of an element differed by 0.01 e in the median, and by about 0.3 e at most, in perchlorates, where our DFT code's match a calculation with all the electrons."}, "notes": ["Sites are numbered by element in the order of the structure's list, and are given only where an element's atoms differ by 0.05 e or more.", "A Bader charge is not an oxidation state: in a salt it's usually smaller, and in an alloy it also counts how the atoms share the space.", "Our own script averages the atoms' charges, and gives any maximum of the density on a bond between two like atoms of a non-metal or metalloid to those atoms.", "Electrons between the atoms, as in an electride, count as an atom's unless the density has a maximum there."], "caution": "The crystal's structure or ground state is in some doubt; see the notes after the results.", "values": {"mean_charges_e": {"Ba": 1.07, "Mg": 1.01, "Ga": -2.08}, "charges_of_unlike_sites_e": {"Ga1": -2.7, "Ga2": -1.77}, "mean_basin_volumes_Å3": {"Ba": 30.2, "Mg": 14.8, "Ga": 46.3}}, "structure": {"cell": {"a": 8.119, "c": 4.797}, "sites": [["Ba", "3f", 0.4235, 0, 0], ["Mg", "3g", 0.7716, 0, 0.5], ["Ga", "1a", 0, 0, 0], ["Ga", "2d", "1/3", "2/3", 0.5]], "relaxed_in": "r²SCAN", "starting_structure": "a calculated one from the Alexandria database"}, "ground_state": {"method": "r²SCAN", "program": "our DFT code", "energy_above_hull_meV_per_atom": 74, "magnetic_order": "antiferromagnetic"}, "notes_on_the_results": {"notes": ["The remaining notes are on the crystal's structure and ground state.", "The crystal lies 74 meV per atom above another structure of this formula, one from OQMD in space group P4/nmm.", "DFT often gives a metal weak moments that the real one lacks, so this one's may not be real."]}, "run_times": {"this_property": ["Our DFT code, r²SCAN single point with Bader charges (18 atoms, 6×6×6 k-mesh, spin-polarised): 58 s on 16 vCPUs (Intel Xeon)."]}}